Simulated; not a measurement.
{"formula": "PbZrO3", "space_group": "Pbam", "property": "pair of antisites", "of": {"defect": "Pb and Zr on each other's sites", "charge": 0}, "method": {"name": "r²SCAN supercell, relaxed in a fixed cell", "program": "dft", "known_error": "It wasn't checked against measurement; in seven tests a larger cell changed it by up to 0.34 eV, and may change it by more where the two atoms aren't neighbours or leave their sites."}, "notes": ["Two nearby atoms of unlike elements, from among Pb and Zr, were exchanged in a supercell of 80 atoms that repeats every 10.1 Å, and all atoms were relaxed in the fixed cell.", "Only the neutral defect was calculated, though in a crystal with a gap a charged one may cost less.", "An element's sites are numbered in the order in which the structure lists them.", "The values leave out spin–orbit coupling.", "The remaining notes are on the crystal's structure and ground state.", "The gap in r²SCAN is typically 20 to 30% too narrow, by our tests.", "With spin–orbit coupling a gap in r²SCAN is usually too narrow, so it needn't be nearer the real one than the gap without."], "caution": "The crystal's structure or ground state is in some doubt; see the notes after the results.", "values": {"energy_to_exchange_two_nearby_atoms_eV": 2.51}, "structure": {"cell": {"a": 5.915, "b": 11.827, "c": 8.219}, "sites": [["Pb", "4g", 0.2032, 0.1298, 0], ["Pb", "4h", 0.1942, 0.1237, 0.5], ["Zr", "8i", 0.2398, 0.376, 0.2504], ["O", "4e", 0, 0, 0.2966], ["O", "4f", 0, 0.5, 0.2691], ["O", "4g", 0.1987, 0.9036, 0], ["O", "4h", 0.2235, 0.8446, 0.5], ["O", "8i", 0.0326, 0.2383, 0.2201]], "relaxed_in": "r²SCAN", "starting_structure": "a measured one from the Crystallography Open Database"}, "ground_state": {"method": "r²SCAN", "program": "dft", "energy_above_hull_meV_per_atom": 34, "magnetic_order": "none"}, "notes_on_the_results": {"notes": ["The cheapest pair is Pb2–Zr (3.60 Å), whose exchange takes 2.51 eV.", "The mean distance to the atoms that were nearest to each site goes from 2.54 to 2.22 Å with Zr on Pb2's site and from 2.11 to 2.47 Å with Pb on Zr's site. The distances that shorten by 0.4 Å or more, to under 3.6 Å, are 1 O–Zr from 3.00 to 2.00 Å, 1 O–Zr from 2.66 to 2.18 Å, 1 O–Zr from 2.84 to 2.27 Å, 1 O–Pb from 2.84 to 2.41 Å, 1 O–Zr from 4.45 to 3.50 Å, 1 O–O from 3.11 to 2.67 Å and 5 more, which may include new bonds. One O atom moves by 1.5 Å.", "The crystal's gap in r²SCAN is 3.26 eV, and the swap leaves 2.0 electrons in it, about 0.3 eV above the valence band.", "A learned potential (PET-OMat) gave DFT its first guesses, and found no other low minimum by pushing the atoms around this pair, leaving aside any in which it goes back. Also relaxed: Pb2–Zr (3.82 Å), 0.37 eV higher; Pb1–Zr (3.65 Å), 0.38 eV higher; Pb1–Zr (3.57 Å), 0.44 eV higher; Pb1–Zr (3.78 Å) from its first guess, 0.45 eV higher; Pb2–Zr (3.63 Å), 0.52 eV higher; Pb1–Zr (3.43 Å), 0.53 eV higher; Pb1–Zr (3.78 Å) from a pushed guess, 0.80 eV higher; Pb2–Zr (3.38 Å), 0.93 eV higher.", "The remaining notes are on the crystal's structure and ground state.", "The ground state's band edges weren't searched for again with spin–orbit coupling, so its gap with that may be too wide."]}, "run_times": {"this_property": ["The learned potential PET-OMat, relaxations of a supercell with an antisite pair (80 atoms, 8 defect positions): 1.7 min on 16 vCPUs (AMD EPYC).", "r²SCAN relaxation in a fixed cell, 11 runs (80 atoms, 8 k-points): from 4.0 min (5 steps) to 22 min (22 steps) on 16 vCPUs, summing to 1.7 h.", "r²SCAN single point, 21 runs (80 atoms): from 74 s (16 k-points) to 3.3 min (8 k-points, spin-polarised) on 16 vCPUs, summing to 50 min.", "r²SCAN single point, 2 runs (40 atoms): 17 s (16 k-points) and 65 s (32 k-points) on 4 vCPUs.", "Together these used 41 vCPU-hours.", "Its runs, timed or not, include those on the perfect crystal."]}}